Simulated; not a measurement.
{"what": "Decomposition of Ru(dmpd)2 in the gas", "formula": "RuC14H22", "abbreviations": {"dmpd": "2,4-dimethylpentadienyl, C7H11", "Hdmpd": "2,4-dimethyl-1,3-pentadiene, C7H12"}, "about": "The first step by which one uncharged molecule falls into two, in the gas, which competes with atomic layer deposition. Routes of several steps, chains of radicals, reactions between molecules and those on surfaces weren't searched, and any of them can be far faster. The molecule is a precursor, a co-reactant or a possible by-product of a cycle that deposits a conductor, and may never have been made. Formulas show which atoms are joined, and no multiple bonds.", "method": {"program": "The DFT code, in Gaussian basis sets, with all electrons and scalar relativity (X2C), but for the values that are marked as in plane waves.", "search": "The learned potential OrbMol-v2 searched each species' shapes, conformers and spins. It also ranked the breaking of every bond outside a ring, and the usual eliminations, in which an atom or group moves through a ring of up to six to another that then leaves. It sought the saddles of up to six with low products. DFT followed the loss of each ligand from a metal, and what the potential found likeliest of the rest. Retro-ene steps, those that break two bonds of a ring, and most within one alkyl group weren't searched.", "structures": "The lowest few forms of each low spin, and the saddles, were relaxed in PBE0-D3(BJ), which also gave the harmonic vibrations. That used x2c-TZVPPall on C and H, and the energies' basis on other atoms.", "energies": "Single points on those structures, each with a search for lower electronic states, in x2c-TZVPPall (quadruple zeta from K on) with added diffuse functions, and with no counterpoise correction. Open shells are unrestricted, and so is a singlet where that lowers it. Each species has the spin that is lowest in ωB97M-V, which is the main method, and a saddle has the molecule's. ωB97M(2) is a double hybrid, which can fail badly for a partly filled d shell.", "CCSD(T)": "On restricted Hartree–Fock orbitals, in x2c-TZVPPall, plus MP2's change on going to x2c-QZVPPall with added diffuse functions. Hf to Hg instead have cc-pwCVTZ-PP and cc-pwCVQZ-PP, with core potentials. The valence is correlated, with any shells just under it. It isn't extrapolated to a complete basis.", "plane_waves": "Four functionals that are used on metals' surfaces are shown for comparison, and enter no rate. They are PAW single points on the same structures and spins, with 10 Å or more between periodic images, and cutoffs centred on 510 or 570 eV. RPBE has no dispersion, and optB88-vdW is close kin to rev-vdW-DF2, so their agreement shows little.", "thermal_terms": "An ideal gas of rigid rotors with unscaled harmonic vibrations, in one conformer. The entropy of modes under about 100 cm⁻¹ is damped by Grimme's formula. All the methods share these terms, and the spin–orbit shift.", "charges_and_bond_orders": "Intrinsic charges come from the DFT code's own form of intrinsic atomic orbitals, and bond orders are Wiberg–Mayer indices in similar orbitals.", "rates": "A channel with a saddle has transition-state theory's rate, with no tunnelling. One without is a rough ceiling, as no path was calculated: the equilibrium constant, times the rate at which its products would rejoin at every collision of hard spheres 5 Å across. That ceiling and kT/h cap every channel. A barrier to rejoining, a change of spin or the need to line up can make the real rate lower by powers of ten. Each is then slowed to 100 Pa of N2 by Lindemann and Hinshelwood's formula, with strong collisions and harmonic states. They're forward rates alone, and an error of 10 kJ/mol changes one 8-fold at 300 °C. The shared entropies' error can be tenfold too, and isn't in the spread."}, "check_against_measurements": "A check on 9 measured activation energies (of β-hydride elimination from alkyls of B, Al and Ga, and of the decay of SiH4, Si2H6 and GeH4) missed its marks, as only 5 gave a saddle in PBE0. With ωB97M-V added for such saddles, 9 of the same cases give one, and ωB97M-V is off by a mean of 10 kJ/mol (6.3%), and most on Si2H6, whose saddle lies under its products. Its changes between like molecules are 83% off, and too few are clear for a verdict. On 30 measured transition metals' bond enthalpies (nearly all to F, Cl or methyl, and none of them to Zr or Hf), ωB97M-V is off by a mean of 18 kJ/mol (4.8%), and passes the marks that were set beforehand. On 36 measured main-group bond enthalpies (nearly all to H, halogens or alkyls, and none of them to Ga or In), ωB97M-V is off by a mean of 10 kJ/mol (3.1%), and passes the marks that were set beforehand. Those had too few cases like this molecule's fastest channel to check it. Against 5 measured rates of silanes' and aluminium alkyls' eliminations at high pressure, the rates were off by a mean factor of 18.1 in ωB97M-V, 19.8 in PBE0-D3(BJ) and 86.0 in r²SCAN-D4. As free-energy barriers, in ωB97M-V, 8 differences between them of over 0.2 eV (0.68 on average) were 29% off, and 100% had the right sign. So ωB97M-V missed our pass mark (tenfold, with differences under 50% off and 85% right in sign). No transition metal's rate was checked, nor the slowing at low pressure.", "searched": {"starts_of_the_molecule": 50, "channels_ranked_by_the_learned_potential": 14, "saddles_sought": 2, "saddles_that_it_found": 2}, "doubts": ["Some of these results are doubtful; see the notes after them."], "channels": [{"reaction": "Ru(dmpd)2 → Ru(CH3C(CH2)CHC(CH2)CH2) + Hdmpd", "how": "H moves from C to C through a ring of 5 atoms, and the bond between that C and Ru breaks", "products_less_the_molecule": {"enthalpy_at_298_K_kJ_per_mol": {"ωB97M-V": 398.5, "PBE0-D3(BJ)": 395.9, "r²SCAN-D4": 401.3, "ωB97M(2)": 449.0, "CCSD(T)": 422.3}, "agreement": "They agree on its sign, and span 53 kJ/mol, or 13% of ωB97M-V's.", "the_same_in_plane_waves": {"rev-vdW-DF2": 392.0, "r²SCAN+rVV10": 413.7, "optB88-vdW": 382.2, "RPBE": 287.3}, "spin–orbit_shift_within_those_kJ_per_mol (self-consistent two-component PBE0's)": -0.4, "PBE0-D3(BJ)_entropy_at_298_K_and_1_bar_J_per_mol_K": 245}, "saddle": {"notes": "It's the lowest of 16 tries with the learned potential, refined in PBE0-D3(BJ). Only the potential's own saddle, which lies close by, was followed downhill to both sides. In ωB97M-V's enthalpy it lies below the separate products.", "over_the_molecule": {"enthalpy_at_298_K_kJ_per_mol": {"ωB97M-V": 270.1, "PBE0-D3(BJ)": 249.7, "r²SCAN-D4": 239.2, "ωB97M(2)": 270.7, "CCSD(T)": 268.7}, "agreement": "They agree on its sign, and span 32 kJ/mol, or 12% of ωB97M-V's.", "the_same_in_plane_waves": {"rev-vdW-DF2": 232.1, "r²SCAN+rVV10": 238.8, "optB88-vdW": 237.8, "RPBE": 236.8}, "spin–orbit_shift_within_those_kJ_per_mol (self-consistent two-component PBE0's)": -0.1, "PBE0-D3(BJ)_entropy_at_298_K_and_1_bar_J_per_mol_K": -5}, "in_PBE0-D3(BJ)": {"imaginary_wavenumber_cm⁻¹": 1969, "breaking": [{"bond": "C–H", "length_Å": 1.641, "PBE0_order": 0.27}, {"bond": "Ru–C", "length_Å": 2.33, "PBE0_order": 0.19}], "forming": [{"bond": "C–H", "length_Å": 1.386, "PBE0_order": 0.49}], "atoms_Å": "Ru 0.000 0.000 0.000; C 1.922 -1.006 0.851; H 2.998 -1.059 0.674; H 1.595 -1.896 1.375; C 1.575 0.308 1.405; C 2.647 1.359 1.373; H 3.346 1.202 2.200; H 2.234 2.364 1.464; H 3.218 1.298 0.446; C 0.368 0.634 2.083; H 0.307 1.645 2.473; C -0.862 -0.075 2.011; C -1.001 -1.331 1.374; H -2.015 -1.676 1.212; H -0.284 -2.127 1.515; C -2.094 0.645 2.479; H -2.307 0.360 3.513; H -1.980 1.729 2.443; H -2.956 0.364 1.875; C -0.271 -1.089 -1.830; H -1.206 -0.821 -2.304; H -0.093 -2.161 -1.821; C 0.898 -0.290 -2.102; C 2.162 -0.915 -2.134; H 1.858 -1.091 -0.531; H 2.226 -1.895 -2.591; H 3.051 -0.296 -2.199; C 0.802 1.105 -1.737; H 1.739 1.653 -1.772; C -0.276 1.795 -1.114; C -1.543 1.179 -0.837; H -2.187 1.753 -0.176; H -2.093 0.658 -1.608; C -0.015 3.194 -0.639; H -0.365 3.907 -1.392; H -0.566 3.397 0.280; H 1.045 3.382 -0.466"}}, "ceiling_on_the_forward_rate_at_300_°C": {"log10_per_s_in_100_Pa_of_N2": {"ωB97M-V": -14.0, "PBE0-D3(BJ)": -13.8, "r²SCAN-D4": -14.3, "ωB97M(2)": -18.6, "CCSD(T)": -16.2}, "in_ωB97M-V": {"at_high_pressure": {"log10_per_s": -14.0, "Arrhenius_energy_kJ_per_mol": 393, "log10_of_the_prefactor_per_s": 21.8}, "log10_of_the_share_of_10_Pa_of_this_reactant_that_this_step_alone_would_split_at_equilibrium": -9.8}}}, {"reaction": "Ru(dmpd)2 → Ru(dmpd) + dmpd", "how": "a ligand leaves the metal", "products_less_the_molecule": {"enthalpy_at_298_K_kJ_per_mol": {"ωB97M-V": 453.6, "PBE0-D3(BJ)": 436.3, "r²SCAN-D4": 431.4, "ωB97M(2)": 506.0, "CCSD(T)": 481.6}, "agreement": "They agree on its sign, and span 75 kJ/mol, or 16% of ωB97M-V's.", "the_same_in_plane_waves": {"rev-vdW-DF2": 444.0, "r²SCAN+rVV10": 441.9, "optB88-vdW": 434.6, "RPBE": 339.7}, "spin–orbit_shift_within_those_kJ_per_mol (self-consistent two-component PBE0's)": -0.5, "PBE0-D3(BJ)_entropy_at_298_K_and_1_bar_J_per_mol_K": 243}, "ceiling_on_the_forward_rate_at_300_°C": {"log10_per_s_in_100_Pa_of_N2": {"ωB97M-V": -19.0, "PBE0-D3(BJ)": -17.4, "r²SCAN-D4": -16.9, "ωB97M(2)": -23.8, "CCSD(T)": -21.5}, "in_ωB97M-V": {"at_high_pressure": {"log10_per_s": -19.0, "Arrhenius_energy_kJ_per_mol": 451, "log10_of_the_prefactor_per_s": 22.1}, "log10_of_the_share_of_10_Pa_of_this_reactant_that_this_step_alone_would_split_at_equilibrium": -12.3}}}, {"reaction": "Ru(dmpd)2 → Ru(CH3C(CH2)CHC(CH2)CH2)(dmpd) + H", "how": "a covalent bond breaks", "products_less_the_molecule": {"enthalpy_at_298_K_kJ_per_mol": {"ωB97M-V": 391.5, "PBE0-D3(BJ)": 374.7, "r²SCAN-D4": 364.6, "ωB97M(2)": 390.9}, "agreement": "They agree on its sign, and span 27 kJ/mol, or 7% of ωB97M-V's.", "the_same_in_plane_waves": {"rev-vdW-DF2": 376.4, "r²SCAN+rVV10": 364.8, "optB88-vdW": 372.2, "RPBE": 354.3}, "PBE0-D3(BJ)_entropy_at_298_K_and_1_bar_J_per_mol_K": 123}, "ceiling_on_the_forward_rate_at_300_°C": {"log10_per_s_in_100_Pa_of_N2": {"ωB97M-V": -18.5, "PBE0-D3(BJ)": -17.0, "r²SCAN-D4": -16.1, "ωB97M(2)": -18.5}, "in_ωB97M-V": {"at_high_pressure": {"log10_per_s": -18.5, "Arrhenius_energy_kJ_per_mol": 394, "log10_of_the_prefactor_per_s": 17.4}, "log10_of_the_share_of_10_Pa_of_this_reactant_that_this_step_alone_would_split_at_equilibrium": -12.5}}}, {"reaction": "Ru(dmpd)2 → Ru(CH3C(CH2)CHC(CH2)CH2) + CH3C(CH2)CH2C(CH2)CH3", "how": "an elimination", "products_less_the_molecule": {"enthalpy_at_298_K_kJ_per_mol": {"ωB97M-V": 404.0, "PBE0-D3(BJ)": 406.2, "r²SCAN-D4": 413.1, "ωB97M(2)": 454.8, "CCSD(T)": 428.1}, "agreement": "They agree on its sign, and span 51 kJ/mol, or 13% of ωB97M-V's.", "the_same_in_plane_waves": {"rev-vdW-DF2": 402.6, "r²SCAN+rVV10": 425.4, "optB88-vdW": 392.3, "RPBE": 301.4}, "spin–orbit_shift_within_those_kJ_per_mol (self-consistent two-component PBE0's)": -0.4, "PBE0-D3(BJ)_entropy_at_298_K_and_1_bar_J_per_mol_K": 238}, "saddle": "The learned potential found a saddle, but neither PBE0-D3(BJ) nor ωB97M-V gave one from it that joins these. It has no rate."}], "these_channels_together": {"conditions": "10 Pa of the vapour in 100 Pa of N2. In ωB97M-V at 300 °C the fastest is Ru(dmpd)2 → Ru(CH3C(CH2)CHC(CH2)CH2) + Hdmpd, which has only a ceiling. It's for single molecules, with no oligomer counted.", "fastest_of_them_at_300_°C": {"ωB97M-V": "Ru(dmpd)2 → Ru(CH3C(CH2)CHC(CH2)CH2) + Hdmpd", "PBE0-D3(BJ)": "Ru(dmpd)2 → Ru(CH3C(CH2)CHC(CH2)CH2) + Hdmpd", "r²SCAN-D4": "Ru(dmpd)2 → Ru(CH3C(CH2)CHC(CH2)CH2) + Hdmpd", "ωB97M(2)": "Ru(dmpd)2 → Ru(CH3C(CH2)CHC(CH2)CH2)(dmpd) + H", "CCSD(T)": "Ru(dmpd)2 → Ru(CH3C(CH2)CHC(CH2)CH2) + Hdmpd"}, "log10_of_the_ceiling_on_the_forward_rate_per_s": {"100 °C": {"ωB97M-V": -33.3, "PBE0-D3(BJ)": -32.9, "r²SCAN-D4": -33.5, "ωB97M(2)": -37.6, "CCSD(T)": -36.6}, "200 °C": {"ωB97M-V": -21.6, "PBE0-D3(BJ)": -21.3, "r²SCAN-D4": -21.9, "ωB97M(2)": -26.0, "CCSD(T)": -24.2}, "300 °C": {"ωB97M-V": -14.0, "PBE0-D3(BJ)": -13.8, "r²SCAN-D4": -14.2, "ωB97M(2)": -18.2, "CCSD(T)": -16.2}, "400 °C": {"ωB97M-V": -8.7, "PBE0-D3(BJ)": -8.5, "r²SCAN-D4": -8.9, "ωB97M(2)": -12.5, "CCSD(T)": -10.5}}, "spread_across_methods_in_powers_of_ten": {"100 °C": 4.7, "200 °C": 4.7, "300 °C": 4.5, "400 °C": 4.0}, "°C_at_which_the_ceiling_on_the_forward_rate_reaches_0.01_per_s": {"ωB97M-V": 655, "PBE0-D3(BJ)": 595, "r²SCAN-D4": 595, "ωB97M(2)": 705, "CCSD(T)": 660}, "°C_at_which_Ru(dmpd)2 → Ru(CH3C(CH2)CHC(CH2)CH2) + Hdmpd_alone_would_split_1%_of_10_Pa_of_its_reactant_at_equilibrium": {"ωB97M-V": 745, "PBE0-D3(BJ)": 740, "r²SCAN-D4": 755, "ωB97M(2)": "over 800", "CCSD(T)": "over 800"}}, "species": [{"species": "Ru(dmpd)2", "spin_in_ωB97M-V": "singlet", "spins_relaxed_in_DFT": ["singlet"], "in_PBE0-D3(BJ)": {"ligands": [{"ligand": "dmpd", "count": 2, "distances_Å": {"Ru–C": [2.162, 2.165, 2.185, 2.185, 2.204]}, "summed_bond_order": 1.92, "intrinsic_charge_e": -0.37}], "centre's_charge_e": {"intrinsic": 0.73, "Bader": 0.74}, "dipole_moment_D": 1.92, "highest_filled_level_eV": -5.81, "orbital_gap_eV": 5.53, "zero_point_energy_kJ_per_mol": 848.0, "entropy_at_298_K_J_per_mol_K": 517, "atoms_Å": "Ru 0.000 0.000 0.000; C 1.571 -1.166 0.972; H 2.466 -1.418 0.412; H 1.150 -2.003 1.508; C 1.537 0.144 1.513; C 2.736 1.044 1.441; H 3.364 0.904 2.326; H 2.458 2.098 1.386; H 3.346 0.799 0.571; C 0.336 0.669 2.073; H 0.375 1.694 2.429; C -0.955 0.095 1.963; C -1.190 -1.179 1.370; H -2.229 -1.383 1.129; H -0.645 -2.058 1.676; C -2.123 0.959 2.346; H -2.389 0.761 3.388; H -1.906 2.024 2.251; H -2.995 0.722 1.738; C -0.093 -1.124 -1.847; H -1.060 -1.001 -2.309; H 0.260 -2.150 -1.861; C 0.930 -0.140 -1.973; C 2.338 -0.572 -2.266; H 3.082 0.086 -1.814; H 2.511 -1.589 -1.917; H 2.497 -0.567 -3.348; C 0.722 1.231 -1.680; H 1.606 1.862 -1.694; C -0.456 1.797 -1.111; C -1.645 1.034 -0.999; H -2.432 1.479 -0.399; H -2.015 0.451 -1.828; C -0.375 3.193 -0.564; H -0.679 3.913 -1.329; H -1.055 3.312 0.280; H 0.634 3.450 -0.238"}}, {"species": "Ru(dmpd)", "spin_in_ωB97M-V": "doublet", "spins_relaxed_in_DFT": ["doublet", "quartet"], "other_low_spins'_electronic_energies_over_it_kJ_per_mol": {"quartet": {"ωB97M-V": 40.5, "PBE0-D3(BJ)": 35.6, "r²SCAN-D4": 36.3, "ωB97M(2)": 64.7}}, "in_PBE0-D3(BJ)": {"ligands": [{"ligand": "dmpd", "count": 1, "distances_Å": {"Ru–C": [2.024, 2.05, 2.118, 2.142, 2.164]}, "summed_bond_order": 2.81, "intrinsic_charge_e": -0.42}], "centre's_charge_e": {"intrinsic": 0.42, "Bader": 0.42}, "atoms_Å": "Ru 0.000 0.000 0.000; C -0.150 1.217 1.757; H -0.530 2.177 1.410; H -0.573 0.868 2.694; C 1.190 0.837 1.444; C 2.071 0.102 2.404; H 2.898 -0.403 1.909; H 1.501 -0.628 2.982; H 2.505 0.817 3.110; C 1.565 1.278 0.105; H 1.448 2.313 -0.210; C 1.901 0.295 -0.886; C 1.793 -1.082 -0.546; H 2.194 -1.491 0.372; H 1.822 -1.780 -1.379; C 2.146 0.745 -2.295; H 3.217 0.898 -2.458; H 1.812 -0.010 -3.009; H 1.636 1.684 -2.515"}}, {"species": "dmpd", "spin_in_ωB97M-V": "doublet", "in_PBE0-D3(BJ)": {"bond_lengths_Å": {"C–H": [1.08, 1.09], "C–C": [1.36, 1.42, 1.5]}, "atoms_Å": "C 0.000 0.000 0.000; H 0.416 0.388 0.922; H -0.435 -0.991 0.026; C 0.025 0.735 -1.148; C -0.571 0.138 -2.393; H 0.167 0.046 -3.190; H -0.959 -0.858 -2.181; H -1.393 0.742 -2.778; C 0.612 2.024 -1.105; H 0.994 2.302 -0.127; C 0.794 3.019 -2.098; C 1.408 4.182 -1.739; H 1.574 4.977 -2.455; H 1.748 4.346 -0.724; C 0.346 2.857 -3.524; H 0.593 3.750 -4.097; H -0.731 2.702 -3.595; H 0.830 2.007 -4.006"}}, {"species": "Ru(CH3C(CH2)CHC(CH2)CH2)(dmpd)", "spin_in_ωB97M-V": "doublet", "spins_relaxed_in_DFT": ["doublet"], "in_PBE0-D3(BJ)": {"ligands": [{"ligand": "CH3C(CH2)CHC(CH2)CH2", "count": 1, "distances_Å": {"Ru–C": [2.158, 2.167, 2.196, 2.202, 2.221]}, "summed_bond_order": 1.87, "intrinsic_charge_e": -0.41}, {"ligand": "dmpd", "count": 1, "distances_Å": {"Ru–C": [2.159, 2.166, 2.182, 2.188, 2.212]}, "summed_bond_order": 1.91, "intrinsic_charge_e": -0.34}], "centre's_charge_e": {"intrinsic": 0.74, "Bader": 0.75}, "atoms_Å": "Ru 0.000 0.000 0.000; C 1.554 -1.157 0.971; H 2.438 -1.418 0.397; H 1.171 -1.982 1.554; C 1.564 0.157 1.543; C 2.667 1.037 1.407; H 2.601 2.068 1.730; H 3.583 0.697 0.945; C 0.337 0.680 2.087; H 0.371 1.703 2.448; C -0.944 0.098 1.981; C -1.182 -1.173 1.373; H -2.222 -1.370 1.136; H -0.641 -2.056 1.674; C -2.116 0.950 2.376; H -2.385 0.731 3.413; H -1.903 2.017 2.301; H -2.986 0.720 1.761; C -0.118 -1.161 -1.817; H -1.092 -1.054 -2.267; H 0.241 -2.185 -1.809; C 0.897 -0.173 -1.981; C 2.307 -0.598 -2.276; H 3.045 0.063 -1.818; H 2.484 -1.616 -1.929; H 2.468 -0.591 -3.358; C 0.680 1.204 -1.726; H 1.559 1.839 -1.763; C -0.489 1.774 -1.143; C -1.671 1.007 -0.990; H -2.449 1.460 -0.383; H -2.054 0.401 -1.797; C -0.403 3.178 -0.619; H -0.716 3.887 -1.392; H -1.073 3.310 0.231; H 0.610 3.438 -0.308"}}, {"species": "H", "spin_in_ωB97M-V": "doublet"}, {"species": "Ru(CH3C(CH2)CHC(CH2)CH2)", "spin_in_ωB97M-V": "singlet", "spins_relaxed_in_DFT": ["singlet", "triplet"], "in_PBE0-D3(BJ)": {"ligands": [{"ligand": "CH3C(CH2)CHC(CH2)CH2", "count": 1, "distances_Å": {"Ru–C": [2.024, 2.033, 2.062, 2.083]}, "summed_bond_order": 2.92, "intrinsic_charge_e": -0.36}], "centre's_charge_e": {"intrinsic": 0.36, "Bader": 0.44}, "atoms_Å": "Ru 0.000 0.000 0.000; C -3.531 1.323 0.870; H -3.706 1.845 1.804; H -4.297 1.392 0.106; C -2.413 0.628 0.664; C -1.932 -0.016 -0.602; H -2.104 0.613 -1.486; H -2.329 -1.017 -0.798; C -1.235 0.623 1.558; H -1.064 1.514 2.158; C -0.454 -0.525 1.911; C -0.518 -1.684 1.072; H 0.239 -2.445 1.250; H -1.475 -2.097 0.763; C 0.569 -0.412 3.000; H 0.169 -0.818 3.934; H 0.857 0.625 3.182; H 1.466 -0.989 2.759"}}, {"species": "Hdmpd", "spin_in_ωB97M-V": "singlet", "in_PBE0-D3(BJ)": {"bond_lengths_Å": {"C–H": [1.08, 1.09], "C–C": [1.33, 1.34, 1.47, 1.49, 1.5]}, "atoms_Å": "C 0.000 0.000 0.000; H 0.856 -0.577 0.324; H -0.001 0.355 -1.024; C -1.030 0.242 0.812; C -2.247 0.977 0.335; H -2.406 1.887 0.920; H -2.164 1.250 -0.717; H -3.142 0.362 0.461; C -1.089 -0.218 2.203; H -2.060 -0.603 2.512; C -0.133 -0.171 3.138; C 1.228 0.411 2.931; H 1.286 1.014 2.026; H 1.507 1.027 3.791; H 1.984 -0.378 2.858; C -0.390 -0.698 4.514; H 0.331 -1.480 4.769; H -0.267 0.092 5.262; H -1.393 -1.113 4.610"}}, {"species": "CH3C(CH2)CH2C(CH2)CH3", "spin_in_ωB97M-V": "singlet", "in_PBE0-D3(BJ)": {"bond_lengths_Å": {"C–H": [1.08, 1.09], "C–C": [1.33, 1.49, 1.51]}, "atoms_Å": "C 0.000 0.000 0.000; H 1.042 0.201 -0.219; H -0.409 0.437 0.904; C -0.744 -0.755 -0.801; C -0.206 -1.369 -2.052; H -0.777 -1.039 -2.924; H -0.302 -2.459 -2.019; H 0.843 -1.118 -2.205; C -2.191 -1.043 -0.497; H -2.333 -2.125 -0.414; H -2.442 -0.603 0.473; C -3.133 -0.507 -1.543; C -3.907 -1.312 -2.261; H -4.588 -0.923 -3.010; H -3.888 -2.387 -2.121; C -3.137 0.977 -1.719; H -3.840 1.288 -2.490; H -3.404 1.475 -0.781; H -2.140 1.339 -1.984"}}], "relaxed_again_in_plane_waves": {"method": "From the same search, relaxed in rev-vdW-DF2 with the spin held, and with vibrations by finite differences. Its entropy is harmonic, at 1 bar, with softer modes raised to 50 cm⁻¹.", "species": [{"species": "Ru(dmpd)2", "in_rev-vdW-DF2": {"spin": "singlet", "entropy_at_298_K_J_per_mol_K": 527, "wavenumbers_cm⁻¹_(imaginary_as_negative)": "56 103 120 156 171 175 186 190 200 224 226 230 235 286 310 320 362 378 397 409 411 426 426 440 440 510 528 543 549 592 598 734 755 785 800 846 851 852 856 882 890 894 899 915 942 965 965 977 978 995 995 1013 1014 1016 1019 1043 1045 1173 1173 1264 1266 1338 1344 1354 1354 1357 1358 1368 1373 1421 1425 1430 1431 1435 1438 1442 1445 1446 1452 1473 1479 1479 1480 2929 2929 2935 2935 2987 2988 2992 2992 3018 3018 3022 3022 3024 3024 3029 3030 3030 3031 3104 3104 3120 3121"}}]}, "notes_on_the_results": {"doubts": ["The energy of Ru(dmpd)2 → Ru(CH3C(CH2)CHC(CH2)CH2) + Hdmpd by ωB97M(2) lies 48 kJ/mol outside the other functionals' 408 to 414 (all electronic). Either side may be wrong.", "ωB97M-V's energy of Ru(dmpd)2 → Ru(dmpd) + dmpd is 28 kJ/mol below CCSD(T)'s 498 (both electronic), so the main value is unsure.", "The energy of Ru(dmpd)2 → Ru(dmpd) + dmpd by ωB97M(2) lies 52 kJ/mol outside the other functionals' 448 to 470 (all electronic). Either side may be wrong.", "The energy of Ru(dmpd)2 → Ru(CH3C(CH2)CHC(CH2)CH2) + CH3C(CH2)CH2C(CH2)CH3 by ωB97M(2) lies 42 kJ/mol outside the other functionals' 416 to 425 (all electronic). Either side may be wrong."]}, "run_times": ["search over shapes, conformers and spins, with the learned potential OrbMol-v2, 2 runs (36 to 37 atoms): 265 to 345 s each on 16 vCPUs (AMD EPYC).", "rev-vdW-DF2 relaxations and vibrations in plane waves, in the DFT code (37 atoms): 1,958 s on 16 vCPUs (AMD EPYC).", "single points in four functionals in plane waves, in the DFT code, 4 runs (36 to 37 atoms): 116 to 143 s each on 16 vCPUs (AMD EPYC).", "PBE0-D3(BJ) relaxations and vibrations, in the DFT code, 2 runs (36 to 37 atoms): 339 to 602 s each on 16 vCPUs (AMD EPYC).", "single points in four functionals, with PBE0's charges and bond orders, in the DFT code, 3 runs (36 to 37 atoms): 257 to 648 s each on 16 vCPUs (AMD EPYC).", "survey of the ways to fall apart, with the learned potential OrbMol-v2 (37 atoms): 172 s on 16 vCPUs (AMD EPYC).", "PBE0 single points without and with spin–orbit coupling, in the DFT code, 3 runs (36 to 37 atoms): 21 to 171 s each on 16 vCPUs (AMD EPYC).", "CCSD(T) in a triple-zeta basis, and MP2 in a quadruple-zeta one, in the DFT code, 3 runs (19 to 37 atoms): 89 to 224 s each on one H200.", "search over shapes, conformers and spins, with the learned potential OrbMol-v2, 5 runs (18 to 19 atoms): 31 to 136 s each on 4 vCPUs (AMD EPYC, Intel Xeon).", "PBE0-D3(BJ) relaxations and vibrations, in the DFT code, 5 runs (18 to 19 atoms): 41 to 752 s each on 8 vCPUs (AMD EPYC).", "single points in four functionals, with PBE0's charges and bond orders, in the DFT code, 6 runs (18 to 19 atoms): 43 to 663 s each on 8 vCPUs (AMD EPYC).", "PBE0 single points without and with spin–orbit coupling, in the DFT code, 2 runs (18 to 19 atoms): 33 to 112 s each on 8 vCPUs (AMD EPYC).", "single points in four functionals in plane waves, in the DFT code, 6 runs (1 to 19 atoms): 71 to 242 s each on 8 vCPUs (AMD EPYC).", "PBE0 single points without and with spin–orbit coupling, in the DFT code, 4 runs (1 to 19 atoms): 4 to 42 s each on 4 vCPUs (AMD EPYC).", "CCSD(T) in a triple-zeta basis, and MP2 in a quadruple-zeta one, in the DFT code, 4 runs (18 to 19 atoms): 118 to 702 s each on 16 vCPUs (AMD EPYC).", "PBE0-D3(BJ) relaxations and vibrations, in the DFT code (1 atoms): 3 s on 4 vCPUs (AMD EPYC).", "single points in four functionals, with PBE0's charges and bond orders, in the DFT code (1 atoms): 4 s on 4 vCPUs (AMD EPYC).", "CCSD(T) in a triple-zeta basis, and MP2 in a quadruple-zeta one, in the DFT code (1 atoms): 2 s on 4 vCPUs (AMD EPYC).", "search for a saddle point, with the learned potential OrbMol-v2, 2 runs (37 atoms): 326 to 719 s each on 16 vCPUs (AMD EPYC, Intel Xeon).", "PBE0-D3(BJ) saddle search and vibrations, in the DFT code, 2 runs (37 atoms): 461 to 2,013 s each on 16 vCPUs (AMD EPYC).", "ωB97M-V saddle search, relaxations and vibrations, in the DFT code (37 atoms): 153 s on one H200."]}